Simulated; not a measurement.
{"stack_from_the_bottom_up": "Al3Sc(111) | about 7.5 N atoms per nm² | Al3Sc(111)", "subject": "The electrical resistance and the adhesion of a join that holds foreign atoms, such as an etch, a precursor or the air leaves, as at the floor of a via in a chip's wiring.", "series": ["Conductors on both sides of about 7.5 N atoms per nm² (what changes is the conductor)", "N between two crystals of Al3Sc(111) (what changes is its amount)", "About 7.5 foreign atoms per nm² between two crystals of Al3Sc(111) (what changes is their element)"], "method": {"structure": "Plane-wave PAW r²SCAN in our DFT code, at 0 K, with a smooth cutoff centred on 510 eV and no spin–orbit coupling. The slab has 127 atoms and 87 Å², with vacuum beyond it and a dipole correction. Its crystals share one plane lattice, at which each bulk was relaxed along the normal. Each lead's outer planes keep that bulk's spacing, and the upper ones move as one block. The rest was relaxed with 12 k-points in the plane and 0.2 eV of Gaussian smearing, without spin.", "search": "The learned potentials PET-MAD-XS and PET-MAD proposed forms, in 1,620 relaxations and short anneals. Those varied each crystal's translation and twin, the foreign atoms' places, those of a compound's unlike atoms, and the number of each lead's atoms at its face (by whole formula units), which come from or go to its bulk. The first, independent searches ended 0.00, 0.16, 0.17 and 0.18 J/m² over PET-MAD's lowest, and others went on from their forms, so a lower one may well exist. r²SCAN relaxed 12 forms, and the lowest that kept both leads' crystals whole is given. The faces, their orientation and the repeat were chosen, and the foreign atoms were kept at the join and from forming a gas's molecules, so their loss wasn't tried.", "resistance": "Landauer transmission at zero bias between two semi-infinite perfect crystals, from plane-wave PAW DFT in our DFT code, in r²SCAN, PBEsol and LAK (the meta-GGA of Lebeda, Aschebrock and Kümmel), all on one structure. The junction's potential comes from a slab of 223 atoms, with about 15 Å or more of each crystal, k-points that span 38 Å or more, a Gaussian smearing of 0.1 eV and no search for lower electronic states. Each crystal's potential comes from a bulk run of its own. The plane waves fade out smoothly around 510 eV in r²SCAN, 480 eV in PBEsol and 570 eV in LAK. The conductance per area, G, is averaged over the electrons' energies at 300 K, with the atoms at rest, and is summed over 74 inequivalent k-points in r²SCAN, on a fixed mesh of 12×12. With G₁ and G₂ the perfect crystals' ballistic conductances, the specific resistance is 1/G − (1/G₁ + 1/G₂)/2, a formula that takes the arriving electrons' directions to be randomised. 1 fΩ m² is 10⁻¹⁵ Ω m².", "adhesion": "The work of separation is the least that was found for a cut at the join, with the foreign atoms free to take any place on either face, so a fast crack may need more. The leads' atoms only relax after each such move, though that can rebuild a face. None comes from or goes to the bulk on parting, so the faces keep any vacancies of the join. The potentials relaxed 1,060 partings, and r²SCAN their best 6. Those came from two independent searches, whose works differed by 0.16 J/m² (6.6%). They tried other places for the foreign atoms only in cuts that ran among them or within about a plane of the nearest, though then from any depth, and only relaxed the other cuts. Each half keeps the stack's plane lattice, and was shaken and relaxed by r²SCAN, with no other search for reconstructions. The energies are single points with 22 k-points and 0.15 eV of smearing, extrapolated to none, each with a search for lower electronic states, which tries other magnetic orders in r²SCAN only. PBEsol and RPBE use r²SCAN's structures, scaled evenly to their own mean volume of the two leads."}, "checks_and_errors": {"resistance": "This method missed its lab check. On sharp joins of 27 pairs of elemental metals, the main method differed from the resistances measured in cold, mostly sputtered multilayers by a factor of 1.8 on average, with 16 too high, and several off by over threefold. A magnet counted by a quarter of the sum of its two spins' resistances. Without the 4 pairs that mix most in those samples the mean factor was 1.6. Where two pairs' measurements differ by over 75%, it ordered them rightly 83% of the time. Through a layer of h-BN it was many orders of magnitude under the one measurement, whose transferred sheet may not have been in clean contact. We found no usable measurement for a conducting liner, a residue or a compound's join. As a second code, SIESTA with TBtrans repeated 88 of our smaller junctions in PBEsol, on the same structures and by the same formula. Of those, 53 had a liner or residue, and 81 were drawn at random. It gave no result on 2 more. It hadn't finished 2 more. Our DFT code's whole resistance differed from SIESTA's by a median 1.9%, and by at most 17%.", "adhesion": "Works of adhesion missed our lab check, on 12 similar pairs, nearly all with Cu. Clean cells at 0 K differed from the measurements, most of which were made hot, by 99% of their size on average (10 too high).", "our_tests_of_these_stacks": "In 12 stacks, longer leads with refined k-points moved the resistance by under 4%, but by 9% through graphene. In eight, denser k-points moved the work by under 1%. The structure is far less sure. Nearly tied forms have differed twofold in resistance. In ten such joins a repeat of 1.6 to 2 times the area, with nearly the same amount, changed the resistance by a median 11% and by up to 33%. It changed the work by a median 11% and by up to 43%, except that the weakest join's doubled. Those changes include any misses of the searches. In 12 drawn at random, a search of twice the effort from another seed ended over 0.01 J/m² lower twice and higher twice, by up to 0.09 J/m² (about 4% of a typical work). ", "limits": "A join with foreign atoms is in the lowest form that was found with the conductors' faces free to rearrange, and not as a process would leave it. Leads of one conductor are aligned or twinned, so their clean join has no ordinary grain boundary and little or no resistance, whereas two conductors' has its own. The repeat is too small for wide islands. Semilocal functionals can make an oxide or a halide conduct too well."}, "layers_in_r²SCAN": {"lower Al3Sc": {"crystal": "L12", "surface_cells": 3, "principal_strains_in_the_plane_percent": [0.0, 0.0], "strain_along_the_normal_percent": 0.0}, "N": {"atoms": {"N": 7}, "atoms_per_nm2": 8.1, "range_of_their_heights_A": 0.0}, "upper Al3Sc": {"crystal": "L12", "surface_cells": 3, "principal_strains_in_the_plane_percent": [0.0, 0.0], "strain_along_the_normal_percent": 0.0, "least_angle_between_its_closest_rows_and_those_of_the_crystal_below_deg": 0, "orientation": "the lower lead's"}, "the_conductor's_atoms_at_the_join_beyond_two_perfect_faces": 0}, "resistance": {"by_method": {"r²SCAN": {"specific_resistance_fOhm_m2": 2.47, "conductance_per_fOhm_m2": 0.2315, "perfect_crystal's_ballistic_conductance_per_fOhm_m2": 0.54, "percent_of_channels_reflected": 57.1, "change_in_the_resistance_on_every_other_k_point_percent": 1.9}, "PBEsol": {"specific_resistance_fOhm_m2": 2.35, "conductance_per_fOhm_m2": 0.2385, "perfect_crystal's_ballistic_conductance_per_fOhm_m2": 0.541, "percent_of_channels_reflected": 55.9, "change_in_the_resistance_on_every_other_k_point_percent": 1.8}, "LAK": {"specific_resistance_fOhm_m2": 2.52, "conductance_per_fOhm_m2": 0.2288, "perfect_crystal's_ballistic_conductance_per_fOhm_m2": 0.54, "percent_of_channels_reflected": 57.6, "change_in_the_resistance_on_every_other_k_point_percent": 1.3}}, "range_across_methods_as_percent_of_their_mean": 7.0, "what_it_adds_to_a_via_of_10_by_10_nm_in_r²SCAN_ohm": 24.7}, "adhesion": {"the weakest cut": {"work_of_separation_J_m2": {"r²SCAN": 2.44, "PBEsol": 2.76, "RPBE": 1.91}, "N_atoms_on_each_half": {"lower": 7, "upper": 0}, "outer_layers_of_each_relaxed_half_ending_at_its_face": {"lower": "10 Al + 7 N + 2 Sc (over 1.6 Å) / 1 Sc", "upper": "9 Al + 3 Sc / 8 Al + 3 Sc"}, "work_functions_of_the_parted_faces_in_r²SCAN_eV": {"lower half": 2.39, "upper half": 4.12}}}, "other_low_forms": [{"r²SCAN_energy_over_the_given_form_J_m2": 0.033, "r²SCAN_specific_resistance_fOhm_m2": 2.14}, {"upper_lead's_orientation": "turned by 180° about the normal from the given form's", "r²SCAN_energy_over_the_given_form_J_m2": 0.076, "r²SCAN_specific_resistance_fOhm_m2": 2.53}], "with_copper_for_comparison": {"Cu(111) | about 7.5 N atoms per nm² | Cu(111)": {"specific_resistance_fOhm_m2": {"r²SCAN": 1.45, "PBEsol": 1.42, "LAK": 1.49}, "work_of_separation_J_m2": {"r²SCAN": 2.31, "PBEsol": 2.48, "RPBE": 1.54}, "notes": ["On parting, 9 Cu of the leads moved by over 1 Å (up to 2.1), and the work includes whatever that rebuilding gains."]}}, "bonds_and_charges_in_r²SCAN": {"N": {"its_atoms": {"N": {"atoms": 7, "mean_bader_charge_e": -2.57}}, "their_neighbours": {"N-N": {"shortest_A": 2.9}, "N-Al": {"shortest_A": 1.99, "within_2.3_A": {"for_each_atom": 4.3, "mean_A": 2.02}}, "N-Sc": {"shortest_A": 2.21, "within_2.59_A": {"for_each_atom": 1.7, "mean_A": 2.21}}}, "the_leads'_atoms_that_it_touches_beyond_that_range": {"Al": {"atoms": 18, "mean_bader_charge_e": 0.55}, "Sc": {"atoms": 6, "mean_bader_charge_e": 1.46}}}, "the leads' deeper relaxed planes": {"lower Al3Sc": {"Al": {"atoms": 18, "mean_bader_charge_e": -0.46}, "Sc": {"atoms": 6, "mean_bader_charge_e": 1.28}}, "upper Al3Sc": {"Sc": {"atoms": 6, "mean_bader_charge_e": 1.28}, "Al": {"atoms": 18, "mean_bader_charge_e": -0.46}}}, "net_bader_charge_e_per_nm2": {"N": -20.7}}, "notes": ["From the bottom up, the repeat's layers of atoms around the N are 9 Al + 3 Sc / 9 Al + 3 Sc / 7 N / 9 Al + 3 Sc / 9 Al + 3 Sc, with 2.4, 1.2, 1.2 and 2.4 Å between their mean heights. The plane there that the fewest bonds between the leads' atoms cross has 92% as many as in the lower crystal, counting a bond as fading from 2.98 to 3.32 Å.", "On parting, 2 Al + 1 Sc of the leads moved by over 1 Å (up to 3.0), and the work includes whatever that rebuilding gains."], "structure": {"about": "The relaxed slab. Its first 24 atoms and its next 24 are perfect crystal, which the lower and the upper lead continue.", "cell_A": [[10.0101, 0.0, 0.0], [-5.005, 8.669, 0.0], [0.0, 0.0, 35.0]], "atoms_A": [["Al", -1.668, 5.779, 8.859], ["Al", 3.337, 2.89, 8.859], ["Al", 8.342, 0.0, 8.859], ["Al", 0.834, 1.445, 8.859], ["Al", 0.834, 7.224, 8.859], ["Al", 5.839, 4.334, 8.859], ["Al", 0.834, 4.334, 8.859], ["Al", 5.839, 1.445, 8.859], ["Al", -4.171, 7.224, 8.859], ["Sc", -1.668, 2.89, 8.859], ["Sc", 3.337, 0.0, 8.859], ["Sc", 3.337, 5.779, 8.859], ["Al", 1.668, 0.0, 6.5], ["Al", 1.668, 5.779, 6.5], ["Al", 6.673, 2.89, 6.5], ["Al", -0.834, 4.334, 6.5], ["Al", 4.171, 1.445, 6.5], ["Al", 4.171, 7.224, 6.5], ["Al", -0.834, 7.224, 6.5], ["Al", 4.171, 4.334, 6.5], ["Al", -0.834, 1.445, 6.5], ["Sc", -3.337, 5.779, 6.5], ["Sc", 1.668, 2.89, 6.5], ["Sc", 6.673, 0.0, 6.5], ["Sc", 1.673, 2.89, 25.609], ["Sc", 6.678, 0.0, 25.609], ["Sc", -3.332, 5.779, 25.609], ["Al", 4.176, 4.335, 25.609], ["Al", -0.829, 1.445, 25.609], ["Al", -0.829, 7.224, 25.609], ["Al", 4.176, 1.445, 25.609], ["Al", 4.176, 7.224, 25.609], ["Al", -0.829, 4.335, 25.609], ["Al", 1.673, 5.779, 25.609], ["Al", 6.678, 2.89, 25.609], ["Al", 1.673, 0.0, 25.609], ["Sc", 3.341, 0.0, 27.968], ["Sc", 3.341, 5.779, 27.968], ["Sc", -1.664, 2.89, 27.968], ["Al", 5.844, 1.445, 27.968], ["Al", -4.166, 7.224, 27.968], ["Al", 0.839, 4.335, 27.968], ["Al", 0.839, 7.224, 27.968], ["Al", 5.844, 4.335, 27.968], ["Al", 0.839, 1.445, 27.968], ["Al", 3.341, 2.89, 27.968], ["Al", 8.346, 0.0, 27.968], ["Al", -1.664, 5.779, 27.968], ["Al", -1.647, 5.707, 16.005], ["Al", 3.264, 2.89, 16.099], ["Al", 8.363, 0.073, 16.005], ["Al", 0.889, 1.392, 16.006], ["Al", 0.763, 7.244, 16.005], ["Al", 5.879, 4.398, 16.1], ["Al", 0.889, 4.387, 16.006], ["Al", 5.879, 1.381, 16.1], ["Al", 5.768, 7.204, 16.005], ["Sc", -1.48, 2.89, 15.914], ["Sc", -1.761, 8.507, 15.916], ["Sc", 3.244, 5.942, 15.916], ["Al", 1.677, 0.006, 13.565], ["Al", 1.677, 5.773, 13.565], ["Al", 6.663, 2.89, 13.698], ["Al", -0.843, 4.329, 13.565], ["Al", 4.176, 1.453, 13.695], ["Al", 4.173, 7.213, 13.564], ["Al", -0.832, 7.235, 13.564], ["Al", 4.176, 4.326, 13.695], ["Al", -0.843, 1.45, 13.565], ["Sc", -3.334, 5.781, 13.599], ["Sc", 1.668, 2.89, 13.599], ["Sc", 6.676, -0.002, 13.6], ["Al", 0.001, 2.89, 11.206], ["Al", 4.999, 0.005, 11.231], ["Al", 4.999, 5.774, 11.231], ["Al", -2.502, 7.222, 11.206], ["Al", 2.512, 4.338, 11.232], ["Al", 7.507, 1.454, 11.231], ["Al", 2.512, 1.441, 11.232], ["Al", 2.503, 7.226, 11.206], ["Al", -2.503, 4.325, 11.231], ["Sc", 0.0, 0.0, 11.245], ["Sc", 0.0, 5.779, 11.245], ["Sc", 5.004, 2.89, 11.312], ["Sc", 1.484, 2.89, 18.554], ["Sc", 1.765, 8.507, 18.553], ["Sc", -3.24, 5.942, 18.553], ["Al", 4.136, 4.399, 18.369], ["Al", 9.126, 1.392, 18.463], ["Al", -0.759, 7.244, 18.463], ["Al", 4.136, 1.381, 18.369], ["Al", 4.246, 7.204, 18.463], ["Al", -0.884, 4.387, 18.463], ["Al", 1.652, 5.707, 18.464], ["Al", 6.751, 2.89, 18.369], ["Al", 1.652, 0.073, 18.464], ["Sc", 3.339, -0.002, 20.869], ["Sc", 3.339, 5.781, 20.869], ["Sc", -1.663, 2.89, 20.869], ["Al", 5.839, 1.453, 20.773], ["Al", -4.168, 7.213, 20.904], ["Al", 0.847, 4.329, 20.904], ["Al", 0.837, 7.235, 20.904], ["Al", 5.839, 4.326, 20.773], ["Al", 0.847, 1.45, 20.904], ["Al", 3.351, 2.89, 20.771], ["Al", 8.337, 0.006, 20.903], ["Al", -1.673, 5.773, 20.903], ["Sc", 0.005, 5.779, 23.224], ["Sc", 5.01, 2.89, 23.156], ["Sc", 0.005, 0.0, 23.224], ["Al", 2.507, 7.222, 23.263], ["Al", -2.507, 4.338, 23.236], ["Al", 2.508, 1.454, 23.237], ["Al", 2.508, 4.326, 23.237], ["Al", 7.503, 1.441, 23.236], ["Al", -2.498, 7.226, 23.263], ["Al", 5.016, 0.005, 23.237], ["Al", 5.016, 5.774, 23.237], ["Al", 0.004, 2.89, 23.263], ["N", 5.007, 2.89, 17.234], ["N", 5.007, 5.787, 17.234], ["N", 2.497, 4.339, 17.234], ["N", 7.517, 1.441, 17.235], ["N", 5.007, -0.008, 17.234], ["N", 2.497, 1.441, 17.234], ["N", -2.493, 4.339, 17.235]]}, "run_times": ["r²SCAN relaxation of a bulk crystal, in our DFT code (4 atoms): 11 s on 16 vCPUs (AMD EPYC).", "r²SCAN relaxation of the bulk crystals on their common plane lattice, in our DFT code (4 atoms): 20 s on 16 vCPUs (AMD EPYC).", "search for the stack's forms with the learned potentials PET-MAD-XS and PET-MAD, 7 runs (127 atoms): 1,160 to 1,843 s each on 16 vCPUs (AMD EPYC, Intel Xeon).", "r²SCAN relaxation of the stack, in our DFT code, 12 runs (127 atoms): 198 to 548 s each on 16 vCPUs (AMD EPYC, Intel Xeon).", "r²SCAN single point, in our DFT code, 3 runs (127 atoms): 380 to 1,527 s each on 32 vCPUs (AMD EPYC, Intel Xeon).", "search for the weakest cut with the learned potentials PET-MAD-XS and PET-MAD, 2 runs (127 atoms): 347 to 447 s each on 16 vCPUs (AMD EPYC).", "r²SCAN relaxation of one of the parted halves, in our DFT code, 12 runs (48 to 79 atoms): 37 to 236 s each on 16 vCPUs (AMD EPYC, Intel Xeon).", "r²SCAN single point, in our DFT code, 2 runs (59 to 68 atoms): 301 to 1,336 s each on 16 vCPUs (AMD EPYC, Intel Xeon).", "PBEsol relaxation of a bulk crystal, in our DFT code (4 atoms): 15 s on 16 vCPUs (AMD EPYC).", "PBEsol single point, in our DFT code, 2 runs (59 to 68 atoms): 156 to 1,151 s each on 16 vCPUs (AMD EPYC, Intel Xeon).", "RPBE relaxation of a bulk crystal, in our DFT code (4 atoms): 18 s on 16 vCPUs (AMD EPYC).", "RPBE single point, in our DFT code, 2 runs (59 to 68 atoms): 174 to 587 s each on 16 vCPUs (AMD EPYC, Intel Xeon).", "PBEsol single point, in our DFT code (127 atoms): 22 s on one H100.", "RPBE single point, in our DFT code (127 atoms): 22 s on one H100.", "r²SCAN transmission in our DFT code, 3 runs (223 atoms): 664 to 2,454 s each on 32 vCPUs (AMD EPYC, Intel Xeon).", "PBEsol transmission in our DFT code (223 atoms): 600 s on 32 vCPUs (AMD EPYC).", "LAK transmission in our DFT code (223 atoms): 3,133 s on 32 vCPUs (Intel Xeon).", "r²SCAN transmission in our DFT code (223 atoms): 443 s on one H100."]}